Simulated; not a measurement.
{"formula": "Ba3SrCa2Mo2O12", "space_group": "P-4m2", "property": "spin–orbit splittings at the band edges", "method": {"name": "r²SCAN with spin–orbit coupling", "program": "dft", "known_error": "In our tests on 11 semiconductors with no atom heavier than tellurium, r²SCAN's split-off energies were typically 5% under the measured ones (in Carrier and Wei, arXiv:cond-mat/0403409), while its gaps are usually too narrow, and its spin splittings have had only one test against measurement (Sakano et al., arXiv:1205.3005)."}, "notes": ["The bands, and so the gap, were made self-consistent with spin–orbit coupling, with no atom moved.", "The remaining notes are on the crystal's structure and ground state.", "The gap in r²SCAN is typically 20 to 30% too narrow, by our tests."], "structure": {"cell": {"a": 5.909, "c": 8.354}, "sites": [["Ba", "1a", 0, 0, 0], ["Ba", "1b", 0.5, 0.5, 0], ["Ba", "1c", 0.5, 0.5, 0.5], ["Sr", "1d", 0, 0, 0.5], ["Ca", "2g", 0, 0.5, 0.2493], ["Mo", "2g", 0, 0.5, 0.7463], ["O", "2g", 0, 0.5, 0.5184], ["O", "2g", 0, 0.5, 0.9771], ["O", "8l", 0.2281, 0.2693, 0.7462]], "relaxed_in": "r²SCAN", "starting_structure": "a calculated one from the Materials Project"}, "values": {"r²SCAN_gap_without_the_coupling_eV": 2.48, "r²SCAN_gap_with_the_coupling_eV": 2.47, "valence_top_at": "Γ", "conduction_bottom_at": "M", "valence_spin_splitting_meV": 0, "conduction_spin_splitting_meV": 0, "conduction_spin_splitting_coefficient_α_eV_Å": "under 0.05"}, "ground_state": {"method": "r²SCAN", "program": "dft", "energy_above_hull_meV_per_atom": 18, "magnetic_order": "none"}, "notes_on_the_results": {"notes": ["Without the coupling, neither edge is a threefold level that lies clear of the other bands, so no split-off energy is given.", "Spins at the valence edge: the band's two branches lie within 1 meV of each other. At Γ the level is fourfold, or nearly, so no one linear coefficient describes it.", "Spins at the conduction edge: the band's two branches lie within 1 meV of each other. Near M they have no splitting that is linear in k, or one with a coefficient under 0.05 eV Å."]}, "run_times": {"this_property": ["r²SCAN+SOC single point with band energies (20 atoms, 36 k-points, with a search for the band edges over many further k-points): 59 s on 16 vCPUs (AMD EPYC)."]}}